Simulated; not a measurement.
{"series": "NH₂, at the dangling bond that H102 leaves in a stack of HfO₂/SiO₂ on Si(001), and in stacks of the same bonding, by the channel's share of Ge", "what_changes": "the channel's share of Ge", "about": "These values are gathered from the members' own records, and the series may have further members that aren't given here. A pair of members is compared in the methods that have both. The methods disagree on it if two put it in opposite orders, each by more than any stated margin, and it's otherwise too close to tell if one is within that margin. Signs are counted likewise. A percentage is null where the mean size is within the margin. Agreement between methods doesn't show that they're right.", "quantities": [{"quantity": "the binding energy against the free atoms or radicals, in eV, with the Fermi level at mid-gap in the material that each member names", "methods_and_checks": [{"for": ["0%: a dangling bond on Si, backed by two Si and one O, with Si"], "about": "Plane-wave PAW DFT, with waves that fade out about a cutoff of 510 eV and end at 561, the one k-point (¼, ¼, ¼) and 0.01 eV of Gaussian smearing. The meta-GGA r²SCAN and the screened hybrid HSE06 each relaxed all the atoms, at a fixed lattice. The learned potential PET-MAD proposed the forms. Each defect is in its lowest held charge, and a group such as OH is whole unless a note says otherwise. A layer's band edges are calculated apart, in the same functional on a k-mesh, and lined up by the potential at its inner atoms. They are the bulk material's, and lack a thin layer's confinement, though a monolayer's are those of the lone sheet. A crystal's have r²SCAN's shift from spin–orbit coupling, which nothing else has, and a glass's lie in the tails of its bands. Against 10 measured activation energies of H₂'s reaction with dangling bonds and of the H's loss, with zero-point terms, HSE06 was 0.35 eV off on average (16% of their size). That missed our marks, but beat predicting no change between like cases. The others' mean misses were: HISS 0.36 eV (17%), r²SCAN 0.39 eV (18%). At the Si and Ge of a channel, its barriers counted from H₂ in the gas were on average 0.33 eV too low (21%), and its energies to free an H atom 0.48 eV too high (18%). Some of the measured barriers count from H₂ dissolved in the oxide, which could move that first error by 0.1 eV (6%) either way. Those are all in Si, SiGe, SiC or SiO₂, and no other material's, passivant's or step's energy was checked. r²SCAN's anharmonic X–H stretches were on average 2.6% from 12 measured ones, some of them on free surfaces. That failed our check, as it did no better between like cases than predicting no change. Against 10 measured levels of dangling bonds at Si and SiC under SiO₂, HSE06 was 0.58 eV off on average (28% of the gap). That failed our check, as it did no better between like cases than predicting no change. On Si its +1/0 levels were on average 0.31 eV too low (28%), and its 0/−1 levels 0.13 eV too high (12%). On SiC those of a C adatom over a second-layer C, which may not be the measured centre, were 2.01 eV too high (62%). Against 46 measured levels of main-group defects in bulk crystals, placed in the middle of such stacks' channels, HSE06 gave a value for 43, and was 0.13 eV off on average (7% of the gap). That missed our marks, but beat predicting no change between like cases. Against 24 measured levels of transition metals placed likewise, HSE06 was 0.18 eV off on average (13% of the gap). That passed our check. Against 9 measured levels in insulators, which are less surely assigned, HSE06 gave a value for 7, and was 0.54 eV off on average (8% of the insulator's calculated gap), mostly too low. That missed our marks, but beat predicting no change between like cases. Against 36 measured valence offsets at insulators, HSE06 was 0.73 eV off on average (36% of their size), mostly too low. That missed our marks, but beat predicting no change between like cases. HSE06's isotropic hyperfine couplings were a median of 22% from 9 measured ones. That missed our marks, but beat predicting no change between like cases. For HfO₂/SiO₂ on Si(001), the HSE06 barrier for holes from Si into amorphous SiO₂, as a mean over its interfaces, is 0.61 eV (14%) under the median of 4 laboratories' measurements. For HfO₂/SiO₂ on Si(001), the HSE06 barrier for holes from amorphous HfO₂ into amorphous SiO₂, as a mean over its interfaces, is 0.54 eV (53%) under the median of 2 laboratories' measurements. For HfO₂/SiO₂ on Si(001), the HSE06 barrier for electrons from the valence edge of Si into amorphous SiO₂, as a mean over its interfaces, is 0.63 eV (15%) under the median of 2 laboratories' measurements. "}, {"for": ["25%: a dangling bond on Si, backed by one Ge, one O and one Si, with Si₀.₇₅Ge₀.₂₅"], "about": "Plane-wave PAW DFT, with waves that fade out about a cutoff of 510 eV and end at 561, the one k-point (¼, ¼, ¼) and 0.01 eV of Gaussian smearing. The meta-GGA r²SCAN and the screened hybrid HSE06 each relaxed all the atoms, at a fixed lattice. The learned potential PET-MAD proposed the forms. Each defect is in its lowest held charge, and a group such as OH is whole unless a note says otherwise. A layer's band edges are calculated apart, in the same functional on a k-mesh, and lined up by the potential at its inner atoms. They are the bulk material's, and lack a thin layer's confinement, though a monolayer's are those of the lone sheet. A crystal's have r²SCAN's shift from spin–orbit coupling, which nothing else has, and a glass's lie in the tails of its bands. Against 10 measured activation energies of H₂'s reaction with dangling bonds and of the H's loss, with zero-point terms, HSE06 was 0.35 eV off on average (16% of their size). That missed our marks, but beat predicting no change between like cases. The others' mean misses were: HISS 0.36 eV (17%), r²SCAN 0.39 eV (18%). At the Si and Ge of a channel, its barriers counted from H₂ in the gas were on average 0.33 eV too low (21%), and its energies to free an H atom 0.48 eV too high (18%). Some of the measured barriers count from H₂ dissolved in the oxide, which could move that first error by 0.1 eV (6%) either way. Those are all in Si, SiGe, SiC or SiO₂, and no other material's, passivant's or step's energy was checked. r²SCAN's anharmonic X–H stretches were on average 2.6% from 12 measured ones, some of them on free surfaces. That failed our check, as it did no better between like cases than predicting no change. Against 10 measured levels of dangling bonds at Si and SiC under SiO₂, HSE06 was 0.58 eV off on average (28% of the gap). That failed our check, as it did no better between like cases than predicting no change. On Si its +1/0 levels were on average 0.31 eV too low (28%), and its 0/−1 levels 0.13 eV too high (12%). On SiC those of a C adatom over a second-layer C, which may not be the measured centre, were 2.01 eV too high (62%). Against 46 measured levels of main-group defects in bulk crystals, placed in the middle of such stacks' channels, HSE06 gave a value for 43, and was 0.13 eV off on average (7% of the gap). That missed our marks, but beat predicting no change between like cases. Against 24 measured levels of transition metals placed likewise, HSE06 was 0.18 eV off on average (13% of the gap). That passed our check. Against 9 measured levels in insulators, which are less surely assigned, HSE06 gave a value for 7, and was 0.54 eV off on average (8% of the insulator's calculated gap), mostly too low. That missed our marks, but beat predicting no change between like cases. Against 36 measured valence offsets at insulators, HSE06 was 0.73 eV off on average (36% of their size), mostly too low. That missed our marks, but beat predicting no change between like cases. HSE06's isotropic hyperfine couplings were a median of 22% from 9 measured ones. That missed our marks, but beat predicting no change between like cases. For HfO₂/SiO₂ on Si₀.₇₅Ge₀.₂₅(001), the HSE06 barrier for holes from amorphous HfO₂ into amorphous SiO₂, as a mean over its interfaces, is 0.54 eV (53%) under the median of 2 laboratories' measurements. "}, {"for": ["50%: a dangling bond on Si, backed by one Ge, one O and one Si, with Si₀.₅Ge₀.₅"], "about": "Plane-wave PAW DFT, with waves that fade out about a cutoff of 510 eV and end at 561, the one k-point (¼, ¼, ¼) and 0.01 eV of Gaussian smearing. The meta-GGA r²SCAN and the screened hybrid HSE06 each relaxed all the atoms, at a fixed lattice. The learned potential PET-MAD proposed the forms. Each defect is in its lowest held charge, and a group such as OH is whole unless a note says otherwise. A layer's band edges are calculated apart, in the same functional on a k-mesh, and lined up by the potential at its inner atoms. They are the bulk material's, and lack a thin layer's confinement, though a monolayer's are those of the lone sheet. A crystal's have r²SCAN's shift from spin–orbit coupling, which nothing else has, and a glass's lie in the tails of its bands. Against 10 measured activation energies of H₂'s reaction with dangling bonds and of the H's loss, with zero-point terms, HSE06 was 0.35 eV off on average (16% of their size). That missed our marks, but beat predicting no change between like cases. The others' mean misses were: HISS 0.36 eV (17%), r²SCAN 0.39 eV (18%). At the Si and Ge of a channel, its barriers counted from H₂ in the gas were on average 0.33 eV too low (21%), and its energies to free an H atom 0.48 eV too high (18%). Some of the measured barriers count from H₂ dissolved in the oxide, which could move that first error by 0.1 eV (6%) either way. Those are all in Si, SiGe, SiC or SiO₂, and no other material's, passivant's or step's energy was checked. r²SCAN's anharmonic X–H stretches were on average 2.6% from 12 measured ones, some of them on free surfaces. That failed our check, as it did no better between like cases than predicting no change. Against 10 measured levels of dangling bonds at Si and SiC under SiO₂, HSE06 was 0.58 eV off on average (28% of the gap). That failed our check, as it did no better between like cases than predicting no change. On Si its +1/0 levels were on average 0.31 eV too low (28%), and its 0/−1 levels 0.13 eV too high (12%). On SiC those of a C adatom over a second-layer C, which may not be the measured centre, were 2.01 eV too high (62%). Against 46 measured levels of main-group defects in bulk crystals, placed in the middle of such stacks' channels, HSE06 gave a value for 43, and was 0.13 eV off on average (7% of the gap). That missed our marks, but beat predicting no change between like cases. Against 24 measured levels of transition metals placed likewise, HSE06 was 0.18 eV off on average (13% of the gap). That passed our check. Against 9 measured levels in insulators, which are less surely assigned, HSE06 gave a value for 7, and was 0.54 eV off on average (8% of the insulator's calculated gap), mostly too low. That missed our marks, but beat predicting no change between like cases. Against 36 measured valence offsets at insulators, HSE06 was 0.73 eV off on average (36% of their size), mostly too low. That missed our marks, but beat predicting no change between like cases. HSE06's isotropic hyperfine couplings were a median of 22% from 9 measured ones. That missed our marks, but beat predicting no change between like cases. For HfO₂/SiO₂ on Si₀.₅Ge₀.₅(001), the HSE06 barrier for holes from amorphous HfO₂ into amorphous SiO₂, as a mean over its interfaces, is 0.54 eV (53%) under the median of 2 laboratories' measurements. For HfO₂/SiO₂ on Si₀.₅Ge₀.₅(001), the HSE06 barrier for electrons from Si₀.₅Ge₀.₅ into amorphous SiO₂, as a mean over its interfaces, is 0.75 eV (24%) under one laboratory's measurement. "}], "members": [{"member": "0%: a dangling bond on Si, backed by two Si and one O, with Si", "note": "The stack was built round an H atom at this site, so a larger passivant may have less room than one that was there as the insulator grew.", "HSE06": 3.9, "HISS": 4.0, "r²SCAN": 3.97}, {"member": "25%: a dangling bond on Si, backed by one Ge, one O and one Si, with Si₀.₇₅Ge₀.₂₅", "note": "The stack was built round an H atom at this site, so a larger passivant may have less room than one that was there as the insulator grew.", "HSE06": 3.86, "HISS": 3.97, "r²SCAN": 3.94}, {"member": "50%: a dangling bond on Si, backed by one Ge, one O and one Si, with Si₀.₅Ge₀.₅", "note": "The stack was built round an H atom at this site, so a larger passivant may have less room than one that was there as the insulator grew.", "HSE06": 3.88, "HISS": 3.99, "r²SCAN": 3.95}], "agreement": {"margin": 0.05, "all methods": {"on_each_member's_sign": {"agree": 3, "disagree": 0}, "on_each_pair's_order": {"agree": 0, "disagree": 0, "too_close_to_tell": 3}}, "HISS against HSE06": {"on_each_member's_sign": {"agree": 3, "disagree": 0}, "on_each_pair's_order": {"agree": 0, "disagree": 0, "too_close_to_tell": 3}, "mean_difference": 0.107, "mean_absolute_difference_as_percent_of_the_mean_size": 2.7, "mean_absolute_difference_in_changes_between_members_as_percent_of_their_mean_size": null}, "r²SCAN against HSE06": {"on_each_member's_sign": {"agree": 3, "disagree": 0}, "on_each_pair's_order": {"agree": 0, "disagree": 0, "too_close_to_tell": 3}, "mean_difference": 0.0733, "mean_absolute_difference_as_percent_of_the_mean_size": 1.9, "mean_absolute_difference_in_changes_between_members_as_percent_of_their_mean_size": null}}}, {"quantity": "the energy that passivation takes up, in eV, with atoms exchanged with their elements and the Fermi level at mid-gap in the material that each member names", "methods_and_checks": [{"for": ["0%: a dangling bond on Si, backed by two Si and one O, with Si"], "about": "Plane-wave PAW DFT, with waves that fade out about a cutoff of 510 eV and end at 561, the one k-point (¼, ¼, ¼) and 0.01 eV of Gaussian smearing. The meta-GGA r²SCAN and the screened hybrid HSE06 each relaxed all the atoms, at a fixed lattice. The learned potential PET-MAD proposed the forms. Each defect is in its lowest held charge, and a group such as OH is whole unless a note says otherwise. A layer's band edges are calculated apart, in the same functional on a k-mesh, and lined up by the potential at its inner atoms. They are the bulk material's, and lack a thin layer's confinement, though a monolayer's are those of the lone sheet. A crystal's have r²SCAN's shift from spin–orbit coupling, which nothing else has, and a glass's lie in the tails of its bands. Against 10 measured activation energies of H₂'s reaction with dangling bonds and of the H's loss, with zero-point terms, HSE06 was 0.35 eV off on average (16% of their size). That missed our marks, but beat predicting no change between like cases. The others' mean misses were: HISS 0.36 eV (17%), r²SCAN 0.39 eV (18%). At the Si and Ge of a channel, its barriers counted from H₂ in the gas were on average 0.33 eV too low (21%), and its energies to free an H atom 0.48 eV too high (18%). Some of the measured barriers count from H₂ dissolved in the oxide, which could move that first error by 0.1 eV (6%) either way. Those are all in Si, SiGe, SiC or SiO₂, and no other material's, passivant's or step's energy was checked. r²SCAN's anharmonic X–H stretches were on average 2.6% from 12 measured ones, some of them on free surfaces. That failed our check, as it did no better between like cases than predicting no change. Against 10 measured levels of dangling bonds at Si and SiC under SiO₂, HSE06 was 0.58 eV off on average (28% of the gap). That failed our check, as it did no better between like cases than predicting no change. On Si its +1/0 levels were on average 0.31 eV too low (28%), and its 0/−1 levels 0.13 eV too high (12%). On SiC those of a C adatom over a second-layer C, which may not be the measured centre, were 2.01 eV too high (62%). Against 46 measured levels of main-group defects in bulk crystals, placed in the middle of such stacks' channels, HSE06 gave a value for 43, and was 0.13 eV off on average (7% of the gap). That missed our marks, but beat predicting no change between like cases. Against 24 measured levels of transition metals placed likewise, HSE06 was 0.18 eV off on average (13% of the gap). That passed our check. Against 9 measured levels in insulators, which are less surely assigned, HSE06 gave a value for 7, and was 0.54 eV off on average (8% of the insulator's calculated gap), mostly too low. That missed our marks, but beat predicting no change between like cases. Against 36 measured valence offsets at insulators, HSE06 was 0.73 eV off on average (36% of their size), mostly too low. That missed our marks, but beat predicting no change between like cases. HSE06's isotropic hyperfine couplings were a median of 22% from 9 measured ones. That missed our marks, but beat predicting no change between like cases. For HfO₂/SiO₂ on Si(001), the HSE06 barrier for holes from Si into amorphous SiO₂, as a mean over its interfaces, is 0.61 eV (14%) under the median of 4 laboratories' measurements. For HfO₂/SiO₂ on Si(001), the HSE06 barrier for holes from amorphous HfO₂ into amorphous SiO₂, as a mean over its interfaces, is 0.54 eV (53%) under the median of 2 laboratories' measurements. For HfO₂/SiO₂ on Si(001), the HSE06 barrier for electrons from the valence edge of Si into amorphous SiO₂, as a mean over its interfaces, is 0.63 eV (15%) under the median of 2 laboratories' measurements. "}, {"for": ["25%: a dangling bond on Si, backed by one Ge, one O and one Si, with Si₀.₇₅Ge₀.₂₅"], "about": "Plane-wave PAW DFT, with waves that fade out about a cutoff of 510 eV and end at 561, the one k-point (¼, ¼, ¼) and 0.01 eV of Gaussian smearing. The meta-GGA r²SCAN and the screened hybrid HSE06 each relaxed all the atoms, at a fixed lattice. The learned potential PET-MAD proposed the forms. Each defect is in its lowest held charge, and a group such as OH is whole unless a note says otherwise. A layer's band edges are calculated apart, in the same functional on a k-mesh, and lined up by the potential at its inner atoms. They are the bulk material's, and lack a thin layer's confinement, though a monolayer's are those of the lone sheet. A crystal's have r²SCAN's shift from spin–orbit coupling, which nothing else has, and a glass's lie in the tails of its bands. Against 10 measured activation energies of H₂'s reaction with dangling bonds and of the H's loss, with zero-point terms, HSE06 was 0.35 eV off on average (16% of their size). That missed our marks, but beat predicting no change between like cases. The others' mean misses were: HISS 0.36 eV (17%), r²SCAN 0.39 eV (18%). At the Si and Ge of a channel, its barriers counted from H₂ in the gas were on average 0.33 eV too low (21%), and its energies to free an H atom 0.48 eV too high (18%). Some of the measured barriers count from H₂ dissolved in the oxide, which could move that first error by 0.1 eV (6%) either way. Those are all in Si, SiGe, SiC or SiO₂, and no other material's, passivant's or step's energy was checked. r²SCAN's anharmonic X–H stretches were on average 2.6% from 12 measured ones, some of them on free surfaces. That failed our check, as it did no better between like cases than predicting no change. Against 10 measured levels of dangling bonds at Si and SiC under SiO₂, HSE06 was 0.58 eV off on average (28% of the gap). That failed our check, as it did no better between like cases than predicting no change. On Si its +1/0 levels were on average 0.31 eV too low (28%), and its 0/−1 levels 0.13 eV too high (12%). On SiC those of a C adatom over a second-layer C, which may not be the measured centre, were 2.01 eV too high (62%). Against 46 measured levels of main-group defects in bulk crystals, placed in the middle of such stacks' channels, HSE06 gave a value for 43, and was 0.13 eV off on average (7% of the gap). That missed our marks, but beat predicting no change between like cases. Against 24 measured levels of transition metals placed likewise, HSE06 was 0.18 eV off on average (13% of the gap). That passed our check. Against 9 measured levels in insulators, which are less surely assigned, HSE06 gave a value for 7, and was 0.54 eV off on average (8% of the insulator's calculated gap), mostly too low. That missed our marks, but beat predicting no change between like cases. Against 36 measured valence offsets at insulators, HSE06 was 0.73 eV off on average (36% of their size), mostly too low. That missed our marks, but beat predicting no change between like cases. HSE06's isotropic hyperfine couplings were a median of 22% from 9 measured ones. That missed our marks, but beat predicting no change between like cases. For HfO₂/SiO₂ on Si₀.₇₅Ge₀.₂₅(001), the HSE06 barrier for holes from amorphous HfO₂ into amorphous SiO₂, as a mean over its interfaces, is 0.54 eV (53%) under the median of 2 laboratories' measurements. "}, {"for": ["50%: a dangling bond on Si, backed by one Ge, one O and one Si, with Si₀.₅Ge₀.₅"], "about": "Plane-wave PAW DFT, with waves that fade out about a cutoff of 510 eV and end at 561, the one k-point (¼, ¼, ¼) and 0.01 eV of Gaussian smearing. The meta-GGA r²SCAN and the screened hybrid HSE06 each relaxed all the atoms, at a fixed lattice. The learned potential PET-MAD proposed the forms. Each defect is in its lowest held charge, and a group such as OH is whole unless a note says otherwise. A layer's band edges are calculated apart, in the same functional on a k-mesh, and lined up by the potential at its inner atoms. They are the bulk material's, and lack a thin layer's confinement, though a monolayer's are those of the lone sheet. A crystal's have r²SCAN's shift from spin–orbit coupling, which nothing else has, and a glass's lie in the tails of its bands. Against 10 measured activation energies of H₂'s reaction with dangling bonds and of the H's loss, with zero-point terms, HSE06 was 0.35 eV off on average (16% of their size). That missed our marks, but beat predicting no change between like cases. The others' mean misses were: HISS 0.36 eV (17%), r²SCAN 0.39 eV (18%). At the Si and Ge of a channel, its barriers counted from H₂ in the gas were on average 0.33 eV too low (21%), and its energies to free an H atom 0.48 eV too high (18%). Some of the measured barriers count from H₂ dissolved in the oxide, which could move that first error by 0.1 eV (6%) either way. Those are all in Si, SiGe, SiC or SiO₂, and no other material's, passivant's or step's energy was checked. r²SCAN's anharmonic X–H stretches were on average 2.6% from 12 measured ones, some of them on free surfaces. That failed our check, as it did no better between like cases than predicting no change. Against 10 measured levels of dangling bonds at Si and SiC under SiO₂, HSE06 was 0.58 eV off on average (28% of the gap). That failed our check, as it did no better between like cases than predicting no change. On Si its +1/0 levels were on average 0.31 eV too low (28%), and its 0/−1 levels 0.13 eV too high (12%). On SiC those of a C adatom over a second-layer C, which may not be the measured centre, were 2.01 eV too high (62%). Against 46 measured levels of main-group defects in bulk crystals, placed in the middle of such stacks' channels, HSE06 gave a value for 43, and was 0.13 eV off on average (7% of the gap). That missed our marks, but beat predicting no change between like cases. Against 24 measured levels of transition metals placed likewise, HSE06 was 0.18 eV off on average (13% of the gap). That passed our check. Against 9 measured levels in insulators, which are less surely assigned, HSE06 gave a value for 7, and was 0.54 eV off on average (8% of the insulator's calculated gap), mostly too low. That missed our marks, but beat predicting no change between like cases. Against 36 measured valence offsets at insulators, HSE06 was 0.73 eV off on average (36% of their size), mostly too low. That missed our marks, but beat predicting no change between like cases. HSE06's isotropic hyperfine couplings were a median of 22% from 9 measured ones. That missed our marks, but beat predicting no change between like cases. For HfO₂/SiO₂ on Si₀.₅Ge₀.₅(001), the HSE06 barrier for holes from amorphous HfO₂ into amorphous SiO₂, as a mean over its interfaces, is 0.54 eV (53%) under the median of 2 laboratories' measurements. For HfO₂/SiO₂ on Si₀.₅Ge₀.₅(001), the HSE06 barrier for electrons from Si₀.₅Ge₀.₅ into amorphous SiO₂, as a mean over its interfaces, is 0.75 eV (24%) under one laboratory's measurement. "}], "members": [{"member": "0%: a dangling bond on Si, backed by two Si and one O, with Si", "note": "The stack was built round an H atom at this site, so a larger passivant may have less room than one that was there as the insulator grew.", "HSE06": -2.42, "HISS": -2.65, "r²SCAN": -2.49}, {"member": "25%: a dangling bond on Si, backed by one Ge, one O and one Si, with Si₀.₇₅Ge₀.₂₅", "note": "The stack was built round an H atom at this site, so a larger passivant may have less room than one that was there as the insulator grew.", "HSE06": -2.38, "HISS": -2.62, "r²SCAN": -2.46}, {"member": "50%: a dangling bond on Si, backed by one Ge, one O and one Si, with Si₀.₅Ge₀.₅", "note": "The stack was built round an H atom at this site, so a larger passivant may have less room than one that was there as the insulator grew.", "HSE06": -2.4, "HISS": -2.63, "r²SCAN": -2.47}], "agreement": {"margin": 0.05, "all methods": {"on_each_member's_sign": {"agree": 3, "disagree": 0}, "on_each_pair's_order": {"agree": 0, "disagree": 0, "too_close_to_tell": 3}}, "HISS against HSE06": {"on_each_member's_sign": {"agree": 3, "disagree": 0}, "on_each_pair's_order": {"agree": 0, "disagree": 0, "too_close_to_tell": 3}, "mean_difference": -0.233, "mean_absolute_difference_as_percent_of_the_mean_size": 9.7, "mean_absolute_difference_in_changes_between_members_as_percent_of_their_mean_size": null}, "r²SCAN against HSE06": {"on_each_member's_sign": {"agree": 3, "disagree": 0}, "on_each_pair's_order": {"agree": 0, "disagree": 0, "too_close_to_tell": 3}, "mean_difference": -0.0733, "mean_absolute_difference_as_percent_of_the_mean_size": 3.1, "mean_absolute_difference_in_changes_between_members_as_percent_of_their_mean_size": null}}}]}